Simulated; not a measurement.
{"formula": "Ca6Ag5Ge", "space_group": "Cmmm", "property": "relaxed structure and formation energy", "method": {"name": "r²SCAN", "program": "dft", "known_error": "On alloys and other crystals with few anions or none in our tests, it missed measured formation enthalpies by 0.05 eV per atom and volumes by 1.5% on average. Its competing phases and elements may have used any of our builds. Put on one zero, their energies agreed within 0.13 meV per atom in nine of ten, but about one magnetic run in fifty ended in another state."}, "notes": ["A learned potential took the relaxation's first steps, and DFT finished it. No distortion of lower symmetry was looked for, except any that an order of spins or orbitals brings, so the crystal may be unstable against one.", "The hull is built from a list of measured and predicted phases of these elements, in the same method. Most of those were relaxed by a learned potential and then loosely by DFT, which in a few left the potential's cell as it was.", "In our tests the cohesive energies of 22 transition metals missed by 0.4 eV per atom on average, and a compound carries its elements' errors in proportion.", "The states at the Fermi level are averaged over about 0.1 eV.", "A label such as Ca1 counts that element's sites, in the structure's order.", "The formation energy is relative to fcc Ca, fcc Ag and diamond Ge.", "Our list of phases has no other structure of this formula, so none was compared."], "values": {"formation_energy_eV_per_atom": -0.362, "energy_above_hull_meV_per_atom": 42, "cohesive_energy_eV_per_atom": 2.92, "band_gap_eV": 0.0, "states_at_fermi_level_per_eV_per_atom": 0.53, "unenhanced_sommerfeld_coefficient_mJ_per_K2_per_mol_of_atoms": 1.25, "density_g_per_cm3": 4.77, "volume_Å3_per_atom": 24.71, "magnetic_order": "none", "dimensions_of_bonding": 3, "is_polar": false, "nearest_neighbours_Å": {"Ca–Ge": 3.12, "Ca–Ag": 3.15}, "neighbours": {"Ca1": "2 Ge at 3.14 Å, 6 Ag (2 at 3.21 and 4 at 3.22 Å) and 5 Ca (4 at 3.59 and 1 at 3.63 Å)", "Ca2": "1 Ge at 3.12 Å, 7 Ag at 3.15 to 3.24 Å and 6 Ca at 3.59 to 3.79 Å", "Ag1": "8 Ca (4 at 3.15 and 4 at 3.21 Å) and 4 Ag at 3.64 Å", "Ag2": "8 Ca (4 at 3.19, 2 at 3.22 and 2 at 3.24 Å) and 6 Ag (2 at 3.63, 2 at 3.64 and 2 at 3.74 Å)", "Ag3": "8 Ca (2 at 3.15, 4 at 3.17 and 2 at 3.22 Å), 4 Ag (2 at 3.51 and 2 at 3.74 Å) and 2 Ge at 3.70 Å", "Ge": "8 Ca (4 at 3.12 and 4 at 3.14 Å) [cube]"}, "lowest_mixture_of_other_formulas": [{"formula": "CaAg", "space_group": "Pnma", "share_of_atoms": 0.5, "formation_energy_eV_per_atom": -0.308, "structure_is_by_analogy": true}, {"formula": "CaAg2", "space_group": "Imma", "share_of_atoms": 0.25, "formation_energy_eV_per_atom": -0.28, "structure_is_from": "the Materials Project"}, {"formula": "Ca2Ge", "space_group": "Pnma", "share_of_atoms": 0.25, "formation_energy_eV_per_atom": -0.723, "structure_is_from": "the Materials Project"}], "energy_above_that_mixture_meV_per_atom": 42}, "structure": {"cell": {"a": 5.131, "b": 15.438, "c": 7.487}, "sites": [["Ca", "4k", 0, 0, 0.2575], ["Ca", "8n", 0, 0.3373, 0.2529], ["Ag", "2b", 0.5, 0, 0], ["Ag", "4i", 0, 0.1668, 0], ["Ag", "4j", 0, 0.1724, 0.5], ["Ge", "2c", 0.5, 0, 0.5]], "relaxed_in": "r²SCAN", "before_relaxation": {"source": "a calculated one from the Alexandria database", "space_group": "P2/m", "cell": {"a": 5.176, "b": 7.505, "c": 8.194, "beta": 107.7}, "sites": [["Ca", "2i", 0, 0.2576, 0], ["Ca", "4o", 0.339, 0.2532, 0.6748], ["Ag", "1d", 0.5, 0, 0], ["Ag", "2m", 0.1652, 0, 0.3356], ["Ag", "2n", 0.1685, 0.5, 0.3439], ["Ge", "1e", 0.5, 0.5, 0]]}}, "notes_on_the_results": {"notes": ["The crystal's relaxation began in space group P2/m with 12 atoms in the primitive cell, and ended within 0.03 Å of the higher symmetry of space group Cmmm.", "The CaAg in the mixture lies 2 meV per atom below a measured form, which is in space group Cmcm (COD 1509163).", "The relaxed crystal is itself among the listed phases, one from Alexandria.", "No lower state came from starting with parallel spins."]}, "run_times": {"relaxation_and_ground_state": ["The learned potential PET-MAD, first guess at the structure, which DFT may not use (12 atoms): 11 s on 4 vCPUs (AMD EPYC).", "r²SCAN single point, 2 runs (12 atoms): 16 s (120 k-points, light settings) and 29 s (36 k-points, spin-polarised) on 4 vCPUs (AMD EPYC).", "r²SCAN single point, 2 runs (12 atoms, 120 k-points, spin-polarised, light settings): 12 to 13 s each on 16 vCPUs (AMD EPYC).", "r²SCAN relaxation, 2 runs (12 atoms): 23 s (300 k-points, 4 steps) and 25 s (144 k-points, 7 steps) on 16 vCPUs (AMD EPYC).", "r²SCAN single point with band energies (12 atoms, 144 k-points, bands at 220 k-points): 18 s on 16 vCPUs (AMD EPYC).", "Together these used 28 vCPU-minutes."]}}